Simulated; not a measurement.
{"material": "A free film of polar orthorhombic (Pca2₁) HfO2 with (010) faces, 6 layers of cations thick, in a 1×2 cell, at its crystal's own lattice, bare", "series": ["A free film of polar orthorhombic (Pca2₁) HfO2 with (010) faces, 6 layers of cations thick, at its crystal's own lattice, bare. What changes is the cell, in which a larger one allows more reconstructions.", "A free film of a compound in the phase polar orthorhombic (Pca2₁) with (010) faces, 6 layers of cations thick, in a 1×2 cell, at its crystal's own lattice, bare. What changes is the compound."], "method": "Plane-wave PAW DFT in VASP 6.6.1, with static nuclei and a 600 eV cutoff, on a neutral periodic film of Hf24O48 with 14 Å of vacuum and a dipole correction. It was cut from the crystal's r²SCAN+rVV10 structure (indexed on a cell of 5.225, 5.015 and 5.038 Å at 90.0°, 90.0° and 90.0°), with a face of 5.038 × 10.449 Å at 90.0°. Energies are on a 2×1 k-mesh that is shifted off Γ. Levels are on a 2×1 one with Γ, which can miss a band's edge, and so are HSE06's energies, as differences from r²SCAN+rVV10's. One-shot HSE06 is HSE06's energy and levels on r²SCAN+rVV10's orbitals, without self-consistency. There is no vibrational energy, substrate or electrode. The learned potential PET-MAD, with an electrostatic term of ours, relaxed 681 arrangements of a face on 2 cuts of the crystal, with the inside held, and then 55 whole films. It also relaxed 10 starts made from the forms that like films take at another thickness or strain, in a smaller cell or in a like compound. With steps from PET-MAD, r²SCAN+rVV10 relaxed 7 structures, and this is the lowest that keeps the phase. The others ended +0.10, +0.72, +0.78, +0.78, +0.88 and -1.24 eV from it. No larger cell was searched, and no other phase unless this film or a like one fell into it. Every atom was free, with no symmetry. The other functionals' values are single points on that structure and on its crystal's. By our own marks, a film keeps its phase if at most a twentieth of its middle layers' bonds break, as few are new, and as vectors they lie within 0.35 Å of the crystal's on average. A bond that moves by over 1.2 Å counts as broken.", "known_errors": ["r²SCAN+rVV10's bare surface energies, as means over Wulff shapes, against 17 measured on oxides, nearly all by calorimetry on powders: 28% off on average (our mark is 25%), and 7 are too large in size; the changes between them are 79% off (mark 50%), and 37 of 49 go the right way. This missed our marks. The measurements disagree too: monoclinic ZrO2 has 3.45 J/m² by its heat of solution (Radha et al., 2009), and 1.93 by that of adsorbing water (Drazin and Castro, 2015).", "r²SCAN+rVV10's shifts of the outer atoms, against 18 from diffraction on TiO2, Al2O3, MgO and ZnO: 64% off on average (our mark is 40%), and 12 are too large in size; 16 of 18 have the right sign. This missed our marks.", "The crystals' ionisation energies in HSE06, one-shot or self-consistent, against 9 from photoemission on oxides and GaN: 7% off on average (our mark is 10%), and 3 are too large in size; the changes between them are 71% off (mark 50%), and 24 of 27 go the right way. This missed our marks.", "A search with twice the effort, from another seed, found a lower form, by over 0.02 J/m², in 0 of 40 bare films that keep their phase. The largest gain was 0.00 J/m², or 0% of their mean surface energy.", "The records give the forms so found, but a film with no such start may have missed as much.", "In PBEsol, Quantum ESPRESSO's energies for each area differ from VASP's by 1.1% on average, in 82 of our bare films.", "On average over the 348 of our bare HfO2 films that had both, one-shot HSE06 differs from self-consistent HSE06 by 0.3% in the energy for each area, +0.05 eV (+0.6%) in the ionisation energy and +0.13 eV (+2.5%) in the gap.", "Another code, our DFT code, with its own PAW files, puts the polar, antipolar and tetragonal crystals' r²SCAN+rVV10 energies over the monoclinic's within 2.1 meV per cation of VASP's, and within 3.5%."], "doubts": ["Some of these results are doubtful; see the notes after them."], "thickness_at_the_crystal's_density_nm": 1.5, "r²SCAN+rVV10_phase": "Of the 88 bonds that its middle has as cut, it has broken 4, and it has made 0 new. As vectors they lie 0.28 Å from the crystal's. The coordination there is 6.4. So it passes our marks. It is only metastable, as another film that was found lies 1.24 eV a cell (52 meV per cation) lower in r²SCAN+rVV10, at the same lattice. Of the 80 bonds that that one's middle has as cut, it has broken 12, and it has made 12 new. As vectors they lie 0.80 Å from the crystal's. The coordination there is 6.5. So it has left its phase, as it was cut. Of the compound's crystals that we calculated, each turned and strained to fit, the nearest to its middle is monoclinic (P2₁/c), with the atoms a root-mean-square 0.30 Å off, and the next is non-polar orthorhombic (Pbcn), at 0.32 Å. That is no close fit.", "energies": {"about": "The film's energy over that of its crystal, for the area of its two faces, so it's their mean.", "excess_energy_J_per_m2": {"r²SCAN+rVV10": 2.221, "r²SCAN": 1.925, "PBEsol": 1.803, "LDA": 2.094, "one-shot HSE06": 1.731, "HSE06": 1.725, "spread_as_percent_of_the_main_value": 22}, "the_compound's_usual_phase": "monoclinic (P2₁/c)", "the_film's_energy_over_that_phase's_crystal_meV_per_cation": {"r²SCAN+rVV10": 652.9, "r²SCAN": 588.8, "PBEsol": 553.6, "LDA": 621.9, "one-shot HSE06": 545.9, "HSE06": 544.8}, "its_own_crystal's_part_of_that_meV_per_cation": {"r²SCAN+rVV10": 44.8, "r²SCAN": 61.7, "PBEsol": 60.0, "LDA": 48.6, "one-shot HSE06": 71.9, "HSE06": 72.4}}, "r²SCAN+rVV10_stress": {"about": "The film's stress beyond its crystal's, as the mean of its two faces. It's positive where a face would shrink, and x is along the cell's first axis.", "excess_stress_N_per_m": {"xx": -2.05, "yy": 2.61, "xy": -1.23}}, "r²SCAN+rVV10_polarisation": {"cations'_mean_shift_against_the_anions_along_x_y_and_the_normal_A": {"in_the_crystal": [-0.287, 0.0, 0.0], "in_the_film's_middle": [-0.216, 0.01, -0.014]}, "about_that_shift": "The film's is the crystal's, plus the mean change in each middle cation's offset from the centre of the 8 anions that are its nearest in the unstrained crystal.", "that_shift_in_the_middle_along_the_crystal's_as_percent_of_it": 75}, "levels_eV": {"the_top's_vacuum_over_the_bottom's": {"r²SCAN+rVV10": -0.19, "r²SCAN": -0.19, "PBEsol": -0.18, "LDA": -0.18, "HSE06": -0.19}, "about_the_edges": "Against the vacuum beside each face. The film's own edges are its last filled and first empty levels, wherever in the film they lie. The crystal's edges are those of the bulk, placed by the mean potential at the middle layers' cations, so they leave out surface states and confinement.", "the_film's_own_edges": {"r²SCAN+rVV10": {"top": {"ionisation_energy": 8.15, "electron_affinity": 3.65}, "bottom": {"ionisation_energy": 8.34, "electron_affinity": 3.84}, "gap": 4.5}, "one-shot HSE06": {"top": {"ionisation_energy": 8.91, "electron_affinity": 3.22}, "bottom": {"ionisation_energy": 9.1, "electron_affinity": 3.41}, "gap": 5.69}, "HSE06": {"top": {"ionisation_energy": 8.92, "electron_affinity": 3.34}, "bottom": {"ionisation_energy": 9.11, "electron_affinity": 3.53}, "gap": 5.58}}, "the_crystal's_edges": {"r²SCAN+rVV10": {"top": {"ionisation_energy": 8.35, "electron_affinity": 3.34}, "bottom": {"ionisation_energy": 8.54, "electron_affinity": 3.53}, "gap": 5.01}, "one-shot HSE06": {"top": {"ionisation_energy": 9.11, "electron_affinity": 2.83}, "bottom": {"ionisation_energy": 9.29, "electron_affinity": 3.02}, "gap": 6.27}, "HSE06": {"top": {"ionisation_energy": 9.14, "electron_affinity": 2.96}, "bottom": {"ionisation_energy": 9.33, "electron_affinity": 3.15}, "gap": 6.18}}}, "r²SCAN+rVV10_structure": {"about": "Coordinations are Hoppe's effective ones, with their weighted bond lengths. An anion's charge is Bader's, with its hydrogens'. A face's anions are those down to 1.2 Å under its outer layer of cations.", "space_group_within_0.05_A": "P1", "its_cut_leaves_two_like_faces": true, "the_crystal": {"coordination": 6.8, "bond_A": 2.131, "bader_charge_e": 2.66, "anions": ["8 O on 3 cations at 2.10 Å, -1.32 e", "8 O on 4 cations at 2.17 Å, -1.34 e"]}, "layers_of_cations_from_the_top": {"coordination": [5.0, 6.6, 6.2, 6.6, 6.9, 5.1], "bond_A": [2.046, 2.133, 2.109, 2.127, 2.147, 2.046], "bader_charge_e": [2.58, 2.65, 2.65, 2.66, 2.66, 2.57]}, "spacings_between_them_A": [2.526, 2.512, 2.657, 2.43, 2.579], "their_changes_from_the_crystal's_percent": [-6.0, 7.9, -1.1, 4.4, -4.0], "each_face's_anions_and_any_foreign_ones_inside": {"top": ["4 O on 2 cations at 1.96 Å, -1.22 e", "2 O on 3 cations at 2.12 Å, -1.34 e", "1 O on 4 cations at 2.26 Å, -1.36 e"], "bottom": ["4 O on 2 cations at 1.96 Å, -1.22 e", "2 O on 3 cations at 2.10 Å, -1.33 e", "1 O on 4 cations at 2.23 Å, -1.36 e"]}, "cell_A": [[5.038, 0.0, 0.0], [0.0, 10.449, 0.0], [0.0, 0.0, 29.2]], "fractional_positions": {"O": "0.8625 0.6684 0.7596; 0.8388 0.3861 0.7523; 0.4321 0.8939 0.7511; 0.0059 0.1195 0.7468; 0.3520 0.6368 0.6998; 0.9283 0.8809 0.6847; 0.5039 0.1178 0.6824; 0.0378 0.3809 0.6711; 0.8637 0.6189 0.6704; 0.5391 0.3587 0.6671; 0.4376 0.8634 0.6585; 0.0017 0.1270 0.6564; 0.5009 0.6247 0.5981; 0.9773 0.8307 0.5972; 0.4868 0.1248 0.5903; 0.0108 0.5866 0.5881; 0.0037 0.3403 0.5840; 0.5041 0.3694 0.5785; 0.9514 0.0632 0.5741; 0.5197 0.8815 0.5712; 0.1283 0.6782 0.5139; 0.6219 0.5614 0.5135; 0.1192 0.1839 0.5094; 0.5828 0.0751 0.4990; 0.0849 0.9163 0.4891; 0.6232 0.3132 0.4877; 0.6206 0.8072 0.4860; 0.1222 0.4241 0.4853; 0.9972 0.6225 0.4235; 0.0774 0.0944 0.4230; 0.4958 0.6252 0.4182; 0.5036 0.3877 0.4113; 0.4894 0.8840 0.4104; 0.5521 0.1330 0.4036; 0.0028 0.3580 0.4031; 0.0075 0.8593 0.3999; 0.9115 0.5865 0.3382; 0.0097 0.1395 0.3376; 0.4142 0.3853 0.3316; 0.4206 0.6427 0.3295; 0.6240 0.8774 0.3286; 0.5094 0.1377 0.3123; 0.1230 0.9090 0.3054; 0.8983 0.3588 0.3012; 0.6232 0.6578 0.2471; 0.4214 0.3894 0.2443; 0.0309 0.1363 0.2429; 0.5883 0.9319 0.2404", "Hf": "0.0328 0.5321 0.7262; 0.6406 0.7691 0.7175; 0.2177 0.0021 0.7106; 0.8055 0.2422 0.7086; 0.1988 0.7143 0.6370; 0.2817 0.2543 0.6308; 0.7356 0.9774 0.6259; 0.7596 0.4671 0.6232; 0.7548 0.7310 0.5470; 0.7650 0.2197 0.5434; 0.2674 0.5033 0.5427; 0.2740 0.0076 0.5397; 0.7618 0.4771 0.4554; 0.2545 0.7634 0.4548; 0.2801 0.2496 0.4506; 0.7713 0.9819 0.4480; 0.2354 0.5169 0.3759; 0.7357 0.7285 0.3740; 0.2747 0.0071 0.3660; 0.7206 0.2695 0.3602; 0.6323 0.5035 0.2848; 0.8201 0.0266 0.2824; 0.2255 0.2615 0.2795; 0.4227 0.7997 0.2760"}}, "notes_on_the_results": {"doubts": ["Any faces with which it leaves its phase are passed over, so its faces needn't be those that it has at other thicknesses.", "It lies on another cut of the crystal than the one that breaks the fewest bonds, on which it ended higher or left its phase. Like films may lie on either cut, and a difference between them can be mainly due to that.", "Though it passes our marks, it may lie between the polar and antipolar phases, so its energy and stress aren't counted as its faces' own.", "It isn't the lowest form, as in the face's smallest cell a film that we count as having left this phase lies 0.33 J/m² lower in r²SCAN+rVV10.", "No barrier towards the lower film was calculated, so this one may only rest on a shoulder on the way there."]}, "run_times": ["a crystal's r²SCAN+rVV10 relaxation in VASP, with steps from PET-MAD, 6 runs (12 atoms): 264 to 519 s each on 8 vCPUs (AMD EPYC).", "a search of the faces with the learned potential PET-MAD, 6 runs (36 to 72 atoms): 121 to 444 s each on 16 vCPUs (AMD EPYC).", "a film's r²SCAN+rVV10 relaxation in VASP, with steps from PET-MAD, 18 runs (36 to 72 atoms): 285 to 2,212 s each on 16 vCPUs (AMD EPYC, Intel Xeon).", "relaxations with the learned potential PET-MAD, 11 runs (36 to 72 atoms): 42 to 125 s each on 8 vCPUs (AMD EPYC, Intel Xeon).", "a film's single points in VASP, in r²SCAN+rVV10, r²SCAN, PBEsol and the LDA, with Bader's charges by critic2 (72 atoms): 1,988 s on 16 vCPUs (AMD EPYC).", "a film's one-shot HSE06 single point in VASP, after one in r²SCAN+rVV10 (72 atoms): 1,270 s on 16 vCPUs (Intel Xeon).", "a film's HSE06 single point in VASP, after one in r²SCAN+rVV10 (72 atoms): 3,746 s on 32 vCPUs (AMD EPYC).", "a crystal's single points in VASP, in r²SCAN+rVV10, r²SCAN, PBEsol and the LDA, with Bader's charges by critic2, 2 runs (12 to 24 atoms): 257 to 313 s each on 8 vCPUs (AMD EPYC).", "a crystal's one-shot HSE06 single point in VASP, after one in r²SCAN+rVV10, 3 runs (12 to 24 atoms): 124 to 264 s each on 8 vCPUs (AMD EPYC).", "a crystal's HSE06 single point in VASP, after one in r²SCAN+rVV10, 3 runs (12 to 24 atoms): 583 to 1,113 s each on 32 vCPUs (AMD EPYC).", "a crystal's r²SCAN+rVV10 relaxation in VASP, with steps from PET-MAD, 3 runs (12 to 24 atoms): 415 to 482 s each on 16 vCPUs (AMD EPYC).", "a crystal's single points in VASP, in r²SCAN+rVV10, r²SCAN, PBEsol and the LDA, with Bader's charges by critic2 (12 atoms): 176 s on 16 vCPUs (AMD EPYC)."]}